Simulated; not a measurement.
{"material": "amorphous SiO₂/largely crystalline HfO₂ with an oxide layer of 75% Tc and 25% Be", "family": "dipole layers between amorphous silica and largely crystalline hafnia", "design": {"dopant": "Be", "codopant": "Tc", "share": 75}, "added_cations_1e14_per_cm2": {"Be": 1.81, "Tc": 5.44}, "method": "Learned potentials made this structure. NEP89 quenched the two films, and PET-MAD relaxed them, and then, with every mass set to 25 u, melted the middle of the stack at 5000 K, held it at 3200 K for 4.5 ps, cooled it to 1400 K in 9 ps and then to 100 K, and relaxed it. r²SCAN at 500 eV (PAW, Γ point, dipole correction) then relaxed it for up to 12 steps, towards 0.12 eV/Å. Atoms tagged 0 stayed where the potentials put them, and those tagged 2 moved as one body. The undoped stacks' and crystalline oxides' values were calculated beforehand in the DFT code, with the same PAW files. A threshold shift is the vacuum step of a blank, which is the same stack with a layer of HfO₂, less this stack's. In trials with Tc alone, no chain of bonds joined the silica to the hafnia in 8 of 11 cells. The shift of such a cell is that of two separate faces with the oxide between them, and not of a bonded gate stack.", "check_against_measurements": "This method missed its check: for six elements, differences between mean shifts were 0.32 V off, where 0.25 was allowed and predicting no change gives 0.44. That supports a large change's direction, and not its size. The other quantities are unchecked. No measured shift was compared for Be. No measured shift was compared for Tc.", "limits": "There is no silicon channel, gate metal or fixed charge, and the layer was put at the interface by hand. The potentials have no explicit long-range electrostatics. PET-MAD's energies favour large dipoles more than r²SCAN's do, so it probably exaggerates differences between layers. The slab's free faces can set its gap. The melt's height is fixed by an assumed volume for each oxide, which the added thickness mostly repeats.", "note": "This is one small glass. Its step scatters from glass to glass by 0.6 to 1.2 V, depending on the layer, so only the mean of many is a prediction. A state's shares are as the DFT code divides it among the atoms, and another division would give other shares.", "zero_of_the_shifts": "The blank only adds HfO₂ to HfO₂, which should shift nothing, yet its vacuum step lies 0.26 ± 0.05 V from that of the stack with no layer, for an unknown cause. So the zero of these shifts is unsure by about that much, and those from the blank were mostly more negative than the measured ones.", "left_out_of_the_mean_because": "the gap was under 0.2 eV", "r2SCAN": {"vacuum_step_hafnia_less_silica_eV": 0.172, "slab_gap_eV": 0.059, "highest_filled_state_shares": {"O": 0.95, "Si": 0.0, "Hf": 0.05, "Be": 0.0, "Tc": 0.01}, "lowest_empty_state_shares": {"O": 0.45, "Si": 0.01, "Hf": 0.02, "Be": 0.01, "Tc": 0.51}, "threshold_shift_V": -1.996, "largest_force_left_eV_per_angstrom": 0.383, "dopants": {"Be": {"effective_coordination_number": 2.6, "oxygen_bond_angstrom": 1.523, "share_of_its_oxygens_on_Si": 0.2, "share_of_its_oxygens_on_Hf": 0.6}, "Tc": {"effective_coordination_number": 4.03, "oxygen_bond_angstrom": 1.736, "share_of_its_oxygens_on_Si": 0.12, "share_of_its_oxygens_on_Hf": 0.38}}, "Si_O_Si_bridges": 46, "oxygens_on_one_Si": 4, "O_O_bonds": 0}, "structure_from_the_learned_potentials": {"cell_angstrom": [10.5, 10.5, 31.0], "elements": "O Si O O O O O O Si Si O O O Si O O O Si O O Si O O O Si Si O Si Si Si Si O O O O O O Si Si O Si O Si O O O O O Si Si O O O Si O O O Si O O Si O Si O O Si Si O O O O O Hf O O O Hf O O O O O O O O O Hf O Hf O O O O O O O Hf O O O O O Hf O Hf O O O Hf O Hf Hf Hf O O O Hf O Hf Hf O O O Hf Hf O Hf O Hf O O Hf O O O Hf O Hf Hf Hf O Hf O O O Be O O O Be O O O O O O Tc O O O Tc O Tc O Tc Tc O O O Tc O O O O O", "tags": "1100001100011111010100011011000110001000100101011100010010010101011010002121112222112222121221221112211112122222121211112112212221221111121221111111111111111111111111111111111", "positions_angstrom": [[0.029, 3.976, 12.008], [0.855, 1.018, 9.211], [7.84, 9.416, 5.608], [8.157, 5.403, 7.397], [1.144, 0.239, 5.854], [3.814, 4.537, 5.595], [6.539, 9.055, 10.316], [7.654, 0.794, 8.764], [5.002, 1.686, 6.13], [2.759, 5.348, 6.558], [5.724, 2.92, 5.384], [4.7, 1.975, 13.026], [3.898, 8.956, 10.747], [4.426, 0.397, 13.266], [4.942, 4.531, 12.317], [5.563, 7.235, 11.937], [7.448, 3.324, 8.905], [10.297, 5.174, 10.893], [1.737, 1.59, 7.976], [2.967, 0.06, 12.568], [8.158, 5.497, 5.769], [0.932, 2.723, 5.656], [3.029, 6.828, 5.976], [9.107, 5.042, 9.815], [10.374, 8.163, 11.573], [9.995, 9.21, 8.66], [9.847, 8.637, 10.147], [1.28, 3.434, 11.052], [6.322, 9.556, 6.174], [4.019, 7.942, 6.592], [8.679, 4.283, 8.447], [5.106, 5.609, 9.991], [10.24, 6.58, 11.667], [1.177, 5.092, 6.456], [6.14, 9.698, 7.792], [0.122, 8.522, 5.612], [7.52, 9.162, 14.858], [4.744, 5.787, 8.454], [5.435, 4.437, 5.839], [9.903, 0.354, 8.71], [4.638, 5.939, 11.529], [5.652, 0.36, 5.513], [0.051, 3.935, 6.234], [3.121, 6.318, 11.8], [9.838, 3.474, 7.629], [5.67, 1.072, 9.947], [8.956, 8.503, 7.648], [1.748, 10.462, 10.123], [2.549, 9.683, 11.266], [6.548, 2.0, 8.832], [4.578, 7.365, 8.028], [5.369, 8.294, 5.76], [9.338, 4.465, 5.28], [5.386, 8.757, 11.428], [8.583, 6.984, 5.369], [2.973, 9.179, 6.501], [0.62, 2.201, 10.26], [1.333, 9.26, 6.458], [5.412, 1.902, 7.675], [1.204, 4.797, 10.12], [9.041, 8.372, 6.026], [5.508, 9.892, 12.578], [1.845, 1.586, 6.357], [9.487, 8.875, 12.721], [5.596, 4.886, 7.401], [3.92, 3.361, 12.757], [6.489, 10.259, 9.255], [3.397, 1.702, 5.947], [1.49, 8.478, 11.811], [3.217, 5.222, 8.14], [0.969, 8.95, 8.015], [6.674, 5.241, 5.14], [6.52, 7.742, 25.434], [3.175, 3.815, 14.147], [10.477, 6.003, 25.807], [10.086, 1.714, 17.501], [5.674, 0.455, 21.656], [9.301, 6.199, 22.237], [2.419, 9.499, 25.854], [5.224, 9.491, 25.803], [2.737, 4.244, 24.03], [0.018, 4.255, 23.844], [10.194, 7.798, 20.354], [6.673, 2.163, 22.06], [2.419, 5.994, 25.848], [7.993, 0.745, 24.043], [6.519, 0.742, 25.43], [7.665, 9.496, 25.86], [10.138, 4.243, 21.572], [0.024, 0.746, 23.847], [1.254, 3.041, 21.253], [10.469, 2.507, 25.798], [2.743, 0.744, 24.039], [1.07, 7.112, 17.987], [5.274, 7.736, 23.845], [7.996, 7.749, 24.049], [9.732, 6.475, 18.761], [10.224, 4.898, 19.674], [6.579, 0.936, 19.736], [5.266, 4.241, 23.838], [2.413, 2.498, 25.849], [0.858, 0.373, 19.824], [2.712, 9.958, 20.598], [9.106, 9.539, 22.16], [1.541, 7.454, 15.953], [0.026, 7.76, 23.854], [8.947, 9.846, 18.35], [7.99, 4.25, 24.037], [3.857, 5.993, 24.321], [7.66, 2.496, 25.849], [9.108, 5.999, 24.333], [1.269, 4.248, 25.427], [2.927, 7.016, 18.907], [5.272, 0.738, 23.842], [9.124, 5.801, 16.906], [5.222, 5.987, 25.799], [8.116, 7.667, 21.252], [1.322, 5.631, 21.916], [4.973, 7.555, 21.559], [0.823, 7.582, 21.914], [5.218, 2.494, 25.796], [4.114, 0.808, 20.534], [1.261, 9.703, 22.008], [1.275, 7.749, 25.437], [1.27, 0.748, 25.432], [4.145, 3.046, 22.109], [3.859, 9.495, 24.326], [7.665, 5.992, 25.858], [9.103, 2.499, 24.324], [4.894, 7.668, 19.5], [10.475, 9.507, 25.818], [3.854, 2.495, 24.319], [6.528, 5.082, 15.892], [4.065, 5.833, 22.203], [4.098, 9.412, 22.192], [6.087, 4.085, 21.876], [3.437, 7.39, 16.814], [6.515, 4.243, 25.426], [10.22, 0.653, 21.687], [9.112, 9.499, 24.338], [2.744, 7.747, 24.042], [2.778, 4.31, 21.315], [5.889, 3.507, 19.933], [6.59, 6.29, 21.713], [5.258, 9.261, 17.18], [2.188, 7.037, 12.704], [2.717, 3.112, 11.69], [2.021, 2.477, 16.391], [10.044, 8.182, 15.581], [4.666, 8.927, 18.611], [8.724, 3.626, 15.089], [3.17, 9.271, 18.772], [9.009, 1.545, 20.136], [9.493, 2.423, 22.354], [8.395, 6.239, 14.22], [2.522, 9.174, 15.353], [7.444, 2.493, 19.745], [6.522, 9.027, 21.43], [0.874, 9.863, 17.205], [4.989, 7.913, 14.66], [9.147, 9.214, 14.506], [7.975, 7.085, 19.419], [4.254, 8.919, 15.76], [1.605, 5.23, 16.118], [2.714, 3.917, 15.905], [8.173, 5.159, 15.522], [8.066, 3.929, 20.893], [4.058, 4.195, 16.842], [4.539, 0.087, 14.856], [10.375, 0.248, 18.251], [2.584, 7.781, 20.801], [9.678, 0.265, 14.8], [1.699, 6.95, 14.09], [3.084, 5.181, 19.549], [7.783, 2.913, 18.164]]}, "structure_after_r2SCAN": {"cell_angstrom": [10.5, 10.5, 31.0], "elements": "O Si O O O O O O Si Si O O O Si O O O Si O O Si O O O Si Si O Si Si Si Si O O O O O O Si Si O Si O Si O O O O O Si Si O O O Si O O O Si O O Si O Si O O Si Si O O O O O Hf O O O Hf O O O O O O O O O Hf O Hf O O O O O O O Hf O O O O O Hf O Hf O O O Hf O Hf Hf Hf O O O Hf O Hf Hf O O O Hf Hf O Hf O Hf O O Hf O O O Hf O Hf Hf Hf O Hf O O O Be O O O Be O O O O O O Tc O O O Tc O Tc O Tc Tc O O O Tc O O O O O", "tags": "1100001100011111010100011011000110001000100101011100010010010101011010002121112222112222121221221112211112122222121211112112212221221111121221111111111111111111111111111111111", "positions_angstrom": [[-0.089, 3.958, 12.011], [0.858, 1.021, 9.217], [7.84, 9.416, 5.608], [8.157, 5.403, 7.397], [1.144, 0.239, 5.854], [3.814, 4.537, 5.595], [6.531, 9.062, 10.323], [7.656, 0.786, 8.758], [5.002, 1.686, 6.13], [2.759, 5.348, 6.558], [5.724, 2.92, 5.384], [4.674, 1.96, 12.962], [3.893, 8.938, 10.715], [4.356, 0.399, 13.22], [4.908, 4.527, 12.333], [5.548, 7.225, 11.93], [7.448, 3.324, 8.905], [10.243, 5.188, 10.93], [1.737, 1.59, 7.976], [2.916, 0.038, 12.516], [8.158, 5.497, 5.769], [0.932, 2.723, 5.656], [3.029, 6.828, 5.976], [9.103, 5.054, 9.801], [10.336, 8.182, 11.562], [9.995, 9.21, 8.66], [9.828, 8.59, 10.11], [1.22, 3.442, 11.134], [6.322, 9.556, 6.174], [4.019, 7.942, 6.592], [8.679, 4.283, 8.447], [5.084, 5.598, 9.994], [10.145, 6.599, 11.693], [1.177, 5.092, 6.456], [6.14, 9.698, 7.792], [0.122, 8.522, 5.612], [7.609, 9.746, 14.841], [4.744, 5.787, 8.454], [5.435, 4.437, 5.839], [9.903, 0.354, 8.71], [4.616, 5.93, 11.536], [5.652, 0.36, 5.513], [0.051, 3.935, 6.234], [3.107, 6.318, 11.811], [9.838, 3.474, 7.629], [5.676, 1.081, 9.943], [8.956, 8.503, 7.648], [1.741, 10.435, 10.084], [2.528, 9.64, 11.225], [6.553, 1.993, 8.828], [4.578, 7.365, 8.028], [5.369, 8.294, 5.76], [9.338, 4.465, 5.28], [5.369, 8.748, 11.425], [8.583, 6.984, 5.369], [2.973, 9.179, 6.501], [0.661, 2.2, 10.28], [1.333, 9.26, 6.458], [5.412, 1.902, 7.675], [1.186, 4.818, 10.216], [9.041, 8.372, 6.026], [5.457, 9.884, 12.578], [1.845, 1.586, 6.357], [9.536, 9.098, 12.612], [5.596, 4.886, 7.401], [3.902, 3.372, 12.847], [6.482, 10.262, 9.26], [3.397, 1.702, 5.947], [1.475, 8.43, 11.738], [3.217, 5.222, 8.14], [0.969, 8.95, 8.015], [6.674, 5.241, 5.14], [6.159, 8.187, 25.24], [3.335, 3.77, 14.333], [10.116, 6.448, 25.614], [10.075, 2.734, 17.512], [5.276, 0.938, 21.46], [8.981, 6.692, 22.021], [2.057, 9.945, 25.661], [4.862, 9.936, 25.61], [2.376, 4.689, 23.837], [-0.344, 4.7, 23.65], [9.904, 8.246, 20.116], [6.32, 2.618, 21.846], [2.058, 6.439, 25.655], [7.632, 1.19, 23.85], [6.158, 1.188, 25.237], [7.304, 9.941, 25.667], [9.759, 4.685, 21.388], [-0.337, 1.191, 23.654], [0.865, 3.46, 21.073], [10.108, 2.952, 25.604], [2.382, 1.19, 23.846], [0.858, 7.458, 17.798], [4.913, 8.181, 23.652], [7.634, 8.194, 23.856], [9.445, 6.949, 18.587], [9.866, 5.37, 19.48], [6.186, 1.399, 19.556], [4.905, 4.686, 23.644], [2.052, 2.944, 25.656], [0.554, 0.865, 19.611], [2.356, 10.37, 20.364], [8.764, 9.976, 21.943], [1.414, 7.455, 15.821], [-0.336, 8.206, 23.661], [8.826, 10.74, 17.716], [7.628, 4.696, 23.844], [3.496, 6.438, 24.127], [7.299, 2.941, 25.656], [8.746, 6.444, 24.14], [0.908, 4.693, 25.234], [2.644, 7.32, 18.864], [4.911, 1.183, 23.649], [9.125, 6.265, 16.551], [4.861, 6.432, 25.606], [7.778, 8.151, 21.022], [0.981, 6.062, 21.733], [4.655, 8.0, 21.452], [0.459, 8.013, 21.744], [4.857, 2.939, 25.603], [3.71, 1.253, 20.328], [0.911, 10.131, 21.783], [0.914, 8.194, 25.244], [0.909, 1.193, 25.238], [3.763, 3.407, 21.974], [3.498, 9.94, 24.132], [7.304, 6.437, 25.665], [8.742, 2.945, 24.13], [4.586, 7.948, 19.368], [10.114, 9.952, 25.625], [3.492, 2.94, 24.126], [6.479, 5.821, 15.538], [3.764, 6.231, 21.99], [3.739, 9.861, 21.985], [5.764, 4.561, 21.691], [3.313, 7.51, 16.726], [6.154, 4.688, 25.232], [9.872, 1.115, 21.479], [8.75, 9.944, 24.144], [2.383, 8.192, 23.849], [2.413, 4.68, 21.198], [5.51, 3.983, 19.772], [6.289, 6.772, 21.542], [5.117, 9.358, 17.105], [2.076, 6.986, 12.642], [2.61, 3.163, 11.879], [2.492, 2.684, 16.853], [10.11, 8.651, 15.576], [4.399, 9.228, 18.537], [8.587, 4.535, 14.361], [2.93, 9.615, 18.567], [8.663, 1.995, 19.938], [9.128, 2.865, 22.163], [8.338, 7.29, 14.073], [2.384, 9.151, 15.207], [7.074, 2.942, 19.586], [6.163, 9.491, 21.201], [0.872, 10.949, 16.87], [4.955, 8.03, 14.635], [9.194, 9.53, 14.395], [7.67, 7.579, 19.163], [4.114, 8.968, 15.719], [1.786, 5.304, 16.202], [3.01, 4.08, 16.11], [8.107, 5.945, 15.136], [7.712, 4.405, 20.729], [4.396, 4.594, 16.866], [4.368, 0.13, 14.821], [10.259, 1.115, 17.947], [2.254, 8.184, 20.647], [9.851, 0.558, 14.411], [1.438, 6.862, 13.966], [2.733, 5.47, 19.385], [7.413, 3.371, 18.008]]}, "run_times": ["melt and quench of 2 cells with the learned potential PET-MAD, 64 runs (175 atoms): 2,237 to 7,540 s each on 4 vCPUs (AMD EPYC, Intel Xeon).", "r²SCAN relaxation, 126 runs (175 atoms): 213 to 1,659 s each on 16 vCPUs (AMD EPYC, Intel Xeon).", "HSE06 single point, 3 runs (175 atoms): 982 to 1,616 s each on 16 vCPUs (AMD EPYC, Intel Xeon)."]}